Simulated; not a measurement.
{"formula": "ScMgNi2", "space_group": "Fm-3m", "property": "Bader charges", "method": {"name": "r²SCAN, with Bader's analysis of the density", "program": "our DFT code", "known_error": "In our tests on over 100 crystals, our DFT code's and VASP's mean charges of an element differed by 0.01 e in the median, and by about 0.3 e at most, in perchlorates, where our DFT code's match a calculation with all the electrons."}, "notes": ["A Bader charge is not an oxidation state: in a salt it's usually smaller, and in an alloy it also counts how the atoms share the space.", "Our own script averages the atoms' charges, and gives any maximum of the density on a bond between two like atoms of a non-metal or metalloid to those atoms.", "Electrons between the atoms, as in an electride, count as an atom's unless the density has a maximum there."], "structure": {"cell": {"a": 6.166}, "sites": [["Sc", "4a", 0, 0, 0], ["Mg", "4b", 0.5, 0.5, 0.5], ["Ni", "8c", 0.25, 0.25, 0.25]], "relaxed_in": "r²SCAN", "starting_structure": "a calculated one from the Alexandria database"}, "values": {"mean_charges_e": {"Sc": 1.49, "Mg": 1.55, "Ni": -1.52}, "mean_basin_volumes_Å3": {"Sc": 10.6, "Mg": 5.5, "Ni": 21.3}}, "ground_state": {"method": "r²SCAN", "program": "our DFT code", "energy_above_hull_meV_per_atom": 65, "magnetic_order": "none"}, "run_times": {"this_property": ["Our DFT code, r²SCAN single point with Bader charges (4 atoms, 15×15×15 k-mesh): 7 s on 4 vCPUs (AMD EPYC)."]}}